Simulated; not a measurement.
{"reaction": "PH2(tBu) + HF → PH2F + isobutane", "what": "Exchange of tBu in (tert-butyl)phosphine with HF, in the gas", "ligands": {"tBu": "tert-butyl"}, "about": "Each species is calculated as one uncharged molecule in vacuum, in its lowest form found, whatever its form in a real solid, liquid or vapour. Molecules are chosen to fill series, and some have never been made.", "series": ["Exchange of tBu in PH2(tBu) with a co-reactant, in the gas"], "method": {"program": "The DFT code, in Gaussian basis sets, with all electrons and scalar relativity (X2C).", "structures": "Shapes, conformers and spins were searched with the learned potential OrbMol-v2. The lowest few of each spin were then relaxed in PBE0-D3(BJ), which also gave the harmonic vibrations. That used x2c-TZVPPall on C and H, and the energies' basis on other atoms.", "energies": "Single points on those structures, each with a search for lower electronic states, in x2c-TZVPPall (quadruple zeta from K on) with added diffuse functions, and with no counterpoise correction. Open shells are unrestricted, and so is a singlet where that lowers it. Each species has the spin that is lowest in ωB97M-V, which is the main method. ωB97M(2) is a double hybrid.", "CCSD(T)": "On restricted Hartree–Fock orbitals, in x2c-TZVPPall, plus MP2's change on going to x2c-QZVPPall with added diffuse functions. Hf to Hg instead have cc-pwCVTZ-PP and cc-pwCVQZ-PP, with core potentials. The valence is correlated, with any shells just under it, and the rest is frozen. It isn't extrapolated to a complete basis.", "thermal_terms": "An ideal gas at 1 bar, of rigid rotors with PBE0-D3(BJ)'s unscaled harmonic vibrations. The entropy of modes under about 100 cm⁻¹ is damped by Grimme's formula. Only one conformer counts, so entropies and free energies of floppy molecules are rough. All the methods share these terms, and the spin–orbit shift.", "charges_and_bond_orders": "Intrinsic charges and spin populations come from the DFT code's own form of intrinsic atomic orbitals, and bond orders are Wiberg–Mayer indices in similar orbitals.", "spin_orbit_coupling": "Only degenerate radicals' first-order lowering is counted, from their PBE0 orbitals, or for a free atom from the DFT code's built-in PBE atom."}, "check_against_measurements": "On 30 measured exchange enthalpies (nearly all the mean, per ligand, of replacing all of a centre's halides, methyls or hydrides with HF or water), ωB97M-V is off by a mean of 5 kJ/mol (11%), and passes the marks that were set beforehand. Its changes between like molecules are 19% off, and 58 of the 58 clear ones have the right sign. The other methods' mean errors are PBE0-D3(BJ) 15% on 32, r²SCAN-D4 10% on 32, ωB97M(2) 9.7%, CCSD(T) 7.6%. Cases that the two ωB97M functionals were probably fitted to don't count for those.", "check_of_the_search": "Of 139 random reactions that were searched again, with 2.5 times the effort and other random starts, 0 of 263 species and 2 of 32 saddles came out over 4 kJ/mol lower. The largest fall in a barrier was 41 kJ/mol (13%). The reaction enthalpies moved by a mean of 0.1 kJ/mol (0.04%). That leaves out 1 whose repeat hadn't ended.", "products_less_reactants": {"enthalpy_at_298_K_kJ_per_mol": {"ωB97M-V": -28.6, "PBE0-D3(BJ)": -18.8, "r²SCAN-D4": -27.0, "ωB97M(2)": -23.8, "CCSD(T)": -19.9}, "agreement": "The 5 values agree on its sign. They span 10 kJ/mol, or 34% of ωB97M-V's.", "its_parts_kJ_per_mol": {"ωB97M-V electronic energy": -31.9, "spin–orbit shift": 0.0, "PBE0-D3(BJ) zero-point energy": 6.1, "heating to 298 K": -2.9}, "PBE0-D3(BJ)_entropy_at_298_K_J_per_mol_K": 21, "ωB97M-V_Gibbs_energy_at_1_bar_kJ_per_mol": {"298 K": -35, "500 K": -38, "700 K": -40}, "D3(BJ)_dispersion's_part_of_PBE0's_value_kJ_per_mol": 10.0}, "barrier": {"path": "One step, in the reactant's spin, in which one molecule of the co-reactant binds to the centre, and passes a hydrogen to the leaving ligand's donor atom. No other mechanism was searched, and one may be faster. Any complex of the two reactants isn't calculated here. Where a Lewis acid meets a base such as NH3 or H2O, the barrier from their complex can be higher by 100 kJ/mol or more.", "search": "It's the lowest found in 16 tries with the learned potential OrbMol-v2, refined in PBE0-D3(BJ). Only the potential's own saddle, which lies close by, was followed downhill to both sides.", "check_against_measurements": "This kind of step is unchecked, as the check had no such case. A check on 9 measured activation energies (of β-hydride elimination from alkyls of B, Al and Ga, and of the decay of SiH4, Si2H6 and GeH4) missed its marks, as only 5 gave a saddle in PBE0. With ωB97M-V added for such saddles, 9 of the same cases give one, and ωB97M-V is off by a mean of 10 kJ/mol (6.3%), and most on Si2H6, whose saddle lies under its products. Its changes between like molecules are 83% off, and too few are clear for a verdict.", "from_the_separate_reactants_to_the_saddle_without_tunnelling": {"enthalpy_at_298_K_kJ_per_mol": {"ωB97M-V": 257.4, "PBE0-D3(BJ)": 249.6, "r²SCAN-D4": 234.8, "ωB97M(2)": 263.8, "CCSD(T)": 271.4}, "agreement": "The 5 values agree on its sign. They span 37 kJ/mol, or 14% of ωB97M-V's.", "its_parts_kJ_per_mol": {"ωB97M-V electronic energy": 263.8, "spin–orbit shift": 0.0, "PBE0-D3(BJ) zero-point energy": -1.5, "heating to 298 K": -4.8}, "PBE0-D3(BJ)_entropy_at_298_K_J_per_mol_K": -136, "ωB97M-V_Gibbs_energy_at_1_bar_kJ_per_mol": {"298 K": 298, "500 K": 327, "700 K": 356}, "D3(BJ)_dispersion's_part_of_PBE0's_value_kJ_per_mol": -5.1}, "saddle_in_PBE0-D3(BJ)": {"imaginary_wavenumber_cm⁻¹": 1019, "breaking": [{"bond": "F–H", "length_Å": 1.363, "order": 0.19}, {"bond": "P–C", "length_Å": 2.33, "order": 0.4}], "forming": [{"bond": "C–H", "length_Å": 1.297, "order": 0.43}, {"bond": "P–F", "length_Å": 2.082, "order": 0.2}], "moving_hydrogen's_intrinsic_charge_e": 0.28, "centre's_intrinsic_charge_e": 0.44, "atoms_Å": "P 0.000 0.000 0.000; H -1.199 0.366 0.706; H 0.778 0.447 1.093; C -1.053 2.891 0.053; C -0.759 1.924 -1.073; C -0.029 2.657 -2.218; C -1.996 1.253 -1.634; H -1.630 3.733 -0.343; H -1.638 2.432 0.849; H -0.133 3.290 0.483; H -0.721 3.409 -2.611; H 0.244 1.973 -3.020; H 0.874 3.152 -1.868; H -1.746 0.537 -2.418; H -2.578 0.742 -0.867; H -2.637 2.022 -2.075; F 1.643 0.803 -0.996; H 0.381 1.317 -0.962"}}, "rates": {"method": "Transition-state theory for this one path, with no tunnelling or recrossing, for a free precursor molecule in 100 Pa of the co-reactant. It's capped where the step or its reverse would outrun the collisions of hard spheres 5 Å across. Where the two bind by over about 90 kJ/mol, most of the precursor can be held as their complex, and reacts more slowly than this. It's the forward rate alone, in the high-pressure limit, so a small molecule at a reactor's pressure can be far slower, and a surface far faster. The rates aren't checked against measurements, and an error of 10 kJ/mol changes one 8-fold at 300 °C. The methods share their entropies, whose error can be tenfold too, and isn't in the spread.", "200 °C": {"log10_of_the_rate_per_s": {"ωB97M-V": -25.7, "PBE0-D3(BJ)": -24.8, "r²SCAN-D4": -23.2, "ωB97M(2)": -26.4, "CCSD(T)": -27.2}, "spread_across_methods_in_powers_of_ten": 4.0, "in_ωB97M-V": {"set_by": "the saddle", "ΔH_kJ_per_mol": 257, "log10_of_the_prefactor_of_exp(−ΔH/RT)_per_s": 2.7}}, "300 °C": {"log10_of_the_rate_per_s": {"ωB97M-V": -20.7, "PBE0-D3(BJ)": -20.0, "r²SCAN-D4": -18.6, "ωB97M(2)": -21.2, "CCSD(T)": -21.9}, "spread_across_methods_in_powers_of_ten": 3.3, "in_ωB97M-V": {"set_by": "the saddle", "ΔH_kJ_per_mol": 257, "log10_of_the_prefactor_of_exp(−ΔH/RT)_per_s": 2.7}}, "400 °C": {"log10_of_the_rate_per_s": {"ωB97M-V": -17.2, "PBE0-D3(BJ)": -16.5, "r²SCAN-D4": -15.4, "ωB97M(2)": -17.6, "CCSD(T)": -18.2}, "spread_across_methods_in_powers_of_ten": 2.8, "in_ωB97M-V": {"set_by": "the saddle", "ΔH_kJ_per_mol": 257, "log10_of_the_prefactor_of_exp(−ΔH/RT)_per_s": 2.8}}}, "species": [{"species": "PH2(tBu)", "name": "(tert-butyl)phosphine", "formula": "C4H11P", "spin": "singlet", "starts_relaxed": {"by the learned potential": 24, "by DFT, until clearly higher": 1}, "in_PBE0-D3(BJ)": {"bonds_to_the_centre": [{"ligand": "H", "count": 2, "distances_Å": {"P–H": 1.422}, "bond_order": 0.98, "relaxed_force_constant_N_per_m": 327, "ligand's_intrinsic_charge_e": -0.02}, {"ligand": "tBu", "count": 1, "distances_Å": {"P–C": 1.873}, "bond_order": 0.95, "relaxed_force_constant_N_per_m": 247, "ligand's_intrinsic_charge_e": -0.12}], "angles_degrees": {"C–P–H": [97], "H–P–H": [93]}, "centre's_charge_e": {"intrinsic": 0.15, "Bader": 1.43}, "dipole_moment_D": 1.31, "highest_filled_level_eV": -7.04, "orbital_gap_eV": 6.76, "zero_point_energy_kJ_per_mol": 365.6, "entropy_at_298_K_J_per_mol_K": 341, "strongest_harmonic_infrared_bands_[cm⁻¹,km/mol]": [[2382, 55], [2392, 66], [3029, 58], [3105, 68], [3122, 57]], "atoms_Å": "P 0.000 0.000 0.000; H -0.574 -0.154 1.292; H 1.182 0.602 0.512; C -0.849 2.626 0.632; C -0.889 1.579 -0.472; C -0.212 2.119 -1.729; C -2.335 1.204 -0.786; H -1.380 3.530 0.316; H -1.325 2.260 1.544; H 0.177 2.906 0.877; H -0.732 3.017 -2.077; H -0.227 1.387 -2.539; H 0.829 2.390 -1.537; H -2.393 0.454 -1.577; H -2.845 0.808 0.095; H -2.886 2.089 -1.119"}}, {"species": "HF", "name": "hydrogen fluoride", "formula": "HF", "smiles": "F", "spin": "singlet"}, {"species": "PH2F", "name": "fluorophosphine", "formula": "H2FP", "spin": "singlet", "starts_relaxed": {"by the learned potential": 16, "by DFT, until clearly higher": 3}, "in_PBE0-D3(BJ)": {"bonds_to_the_centre": [{"ligand": "H", "count": 2, "distances_Å": {"P–H": 1.425}, "bond_order": 0.96, "relaxed_force_constant_N_per_m": 320, "ligand's_intrinsic_charge_e": -0.02}, {"ligand": "F", "count": 1, "distances_Å": {"P–F": 1.608}, "bond_order": 0.71, "relaxed_force_constant_N_per_m": 463, "ligand's_intrinsic_charge_e": -0.53}], "angles_degrees": {"F–P–H": [98], "H–P–H": [91]}, "centre's_charge_e": {"intrinsic": 0.57, "Bader": 1.85}, "dipole_moment_D": 1.32, "highest_filled_level_eV": -7.88, "orbital_gap_eV": 6.89, "zero_point_energy_kJ_per_mol": 51.2, "entropy_at_298_K_J_per_mol_K": 244, "strongest_harmonic_infrared_bands_[cm⁻¹,km/mol]": [[816, 127], [970, 20], [1119, 18], [2360, 71], [2370, 89]], "atoms_Å": "P 0.000 0.000 0.000; H 1.243 -0.574 -0.396; H 0.607 1.276 0.189; F 0.020 -0.478 1.536"}}, {"species": "isobutane", "name": "isobutane", "formula": "C4H10", "smiles": "CC(C)C", "spin": "singlet"}], "run_times": ["search over shapes, conformers and spins, with the learned potential OrbMol-v2, 4 runs (2 to 16 atoms): 10 to 23 s each on 4 vCPUs (AMD EPYC).", "PBE0-D3(BJ) relaxations and vibrations, in the DFT code, 4 runs (2 to 16 atoms): 4 to 125 s each on 4 vCPUs (AMD EPYC).", "single points in four functionals, with PBE0's charges and bond orders, in the DFT code, 4 runs (2 to 16 atoms): 9 to 114 s each on 4 vCPUs (AMD EPYC).", "CCSD(T) in a triple-zeta basis, and MP2 in a quadruple-zeta one, in the DFT code, 3 runs (14 to 18 atoms): 26 to 160 s each on 16 vCPUs (AMD EPYC).", "CCSD(T) in a triple-zeta basis, and MP2 in a quadruple-zeta one, in the DFT code, 2 runs (2 to 4 atoms): 3 to 6 s each on 4 vCPUs (AMD EPYC).", "search for the saddle point, with the learned potential OrbMol-v2 (18 atoms): 179 s on 4 vCPUs (AMD EPYC).", "PBE0-D3(BJ) saddle search and vibrations, in the DFT code (18 atoms): 79 s on 8 vCPUs (AMD EPYC).", "single points in four functionals, with PBE0's charges and bond orders, in the DFT code (18 atoms): 84 s on 8 vCPUs (AMD EPYC)."]}